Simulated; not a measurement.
{"formula": "Ca3Ni2Cu2Sb4", "space_group": "P-3m1", "property": "orbital make-up of the electronic states", "method": {"name": "r²SCAN, with Löwdin's projections of the states", "program": "our DFT code", "known_error": "In our tests on 61 crystals, our DFT code and VASP agreed within 0.05 eV on a centre and 1 point on a share nine times in ten, but another choice of orbitals often changes a share by 10 to 60% of itself, and typically moves a centre by 0.1 eV, or by 0.3 for an early metal's d and 0.7 for a metal's p."}, "notes": ["Our DFT code projects the states on free atoms' orbitals, made orthogonal by Löwdin's method, and our own script averages over energy, so counts and shares are approximate.", "A shell's centre is the mean energy of the middle 80% of its filled states, over all its element's atoms, and its marks are the means around their 10% and 90% points. Its count includes its share of the bonds, so a formally empty shell has one too.", "Energies are from the Fermi level, and states are counted down to −12 eV, or −17 for Sb 5s and Sb 5p. A shell may have gaps between its marks, so its centre is a mean and needn't be a level. Weight in a distant band can pull a mark far out, and the centre too.", "Densities of states are of both spins, and are converged to about 5%, except beside narrow peaks and in dips. Those at the Fermi level are averaged over about 0.1 eV, so beside a steep edge they take in its tail.", "The rest of the states lies in shells that aren't named, such as most elements' outer s, or in no orbital, as between the atoms. Most metals' empty p shells aren't projected on, so their neighbours' counts and shares take in part of that weight.", "The empty d shell of Ca is projected on for the shares, and not for the counts.", "The d shell of Ca is wide enough to take in part of the neighbours' states, so its weight at the Fermi level can be too high.", "These states are calculated without spin–orbit coupling, which would split Sb 5p."], "values": {"filled_shells": {"Ni 3d": {"electrons_per_atom": 8.9, "centre_eV": -1.73, "lower_mark_eV": -3.0, "upper_mark_eV": -0.8}, "Cu 3d": {"electrons_per_atom": 9.8, "centre_eV": -3.17, "lower_mark_eV": -4.0, "upper_mark_eV": -2.2}, "Sb 5s": {"electrons_per_atom": 1.7, "centre_eV": -9.79, "lower_mark_eV": -10.5, "upper_mark_eV": -6.5}, "Sb 5p": {"electrons_per_atom": 4.3, "centre_eV": -2.93, "lower_mark_eV": -4.9, "upper_mark_eV": -0.8}}, "states_at_the_fermi_level_per_eV_per_atom": 0.47, "mean_states_per_eV_per_atom_in_ranges_from_the_fermi_level": {"−1.5 to 0 eV": 0.82, "−0.3 to 0 eV": 0.48, "0 to 0.3 eV": 0.37, "0 to 1.5 eV": 0.34}, "shares_at_the_fermi_level_percent": {"Ni 3d": 34, "Sb 5p": 34, "Ca 3d": 18, "Cu 3d": 3, "Sb 5s": 1, "the rest": 9}, "states_at_the_fermi_level_per_eV_per_atom_of_its_element": {"Ca 3d": 0.32, "Ni 3d": 0.88, "Cu 3d": 0.074, "Sb 5s": 0.019, "Sb 5p": 0.43}}, "structure": {"cell": {"a": 4.33, "c": 15.435}, "sites": [["Ca", "1a", 0, 0, 0], ["Ca", "2c", 0, 0, 0.2748], ["Ni", "2d", "1/3", "2/3", 0.4348], ["Cu", "2d", "1/3", "2/3", 0.8566], ["Sb", "2d", "1/3", "2/3", 0.1356], ["Sb", "2d", "1/3", "2/3", 0.5949]], "relaxed_in": "r²SCAN", "starting_structure": "a calculated one from the Alexandria database"}, "ground_state": {"method": "r²SCAN", "program": "our DFT code", "energy_above_hull_meV_per_atom": 68, "magnetic_order": "none"}, "notes_on_the_results": {"notes": ["Within 1.5 eV of the Fermi level the density of states, per eV and atom and averaged over about 0.1 eV, is highest (1.85) at −1.40 eV. It stays above half of that from −2.03 to −0.98 eV, which reaches beyond those 1.5 eV. Within 1.5 eV of the Fermi level it is lowest (0.25) at +0.75 eV."]}, "run_times": {"this_property": ["Our DFT code, r²SCAN single point with density of states, 2 runs (11 atoms, 300 k-points, 1,620-point k-mesh for the density of states): 51 to 59 s each on 16 vCPUs (Intel Xeon).", "Of these, the runs added for the analysis of the shells (methods run: r²SCAN) used 14 vCPU-minutes.", "Of these, the runs added for the analysis of the Fermi level (methods run: r²SCAN) used 16 vCPU-minutes.", "A calculation may also rest on runs that weren't added for it."]}}